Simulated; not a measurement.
{"formula": "KCl", "space_group": "Fm-3m", "property": "a first look at the phonon spectrum and its stability", "method": {"name": "harmonic phonons in a learned potential, starting from the crystal as relaxed in r²SCAN+rVV10", "program": "the learned potential PET-OMat", "settings": {"potential": "PET-OMat"}, "run_in": "PET-OMat", "by_quantity": ["standard entropy: PET-OMat, harmonic, on a structure that the potential relaxed and DFT didn't, at 298 K", "heat capacity: PET-OMat, harmonic, at constant volume, on a structure that the potential relaxed and DFT didn't, at 298 K", "highest phonon at Γ without LO–TO splitting: PET-OMat, harmonic, on a structure that the potential relaxed and DFT didn't"], "in_general": "The potential, and not DFT, relaxes the crystal. Force constants come from moving each atom in a supercell. A potential has no electric fields or spins, so the LO–TO splitting is missing. In PET-MAD, 14 of 217 non-magnetic crystals known at room temperature have imaginary modes, and nine in ten of the stable ones' entropies lie within 8% of measured ones (CRC Handbook; Robie and Hemingway, 1995). The potential gives the forces, and no DFT is run. Our own scripts relax the crystal, and find the force constants and frequencies at the calculated wavevectors. phonopy interpolates, and the scripts sum over its modes."}, "notes": ["Dispersion: every mode's frequency in cm⁻¹ along three lines from Γ, in the reciprocal axes of the conventional cell, up to the wave that doubles the primitive cell. A point with * is interpolated."], "values": {"has_no_imaginary_phonon_by_a_learned_potential": true, "lowest_optical_phonon_at_Γ_(negative_if_imaginary)_by_a_learned_potential_in_cm⁻¹": 125, "highest_phonon_at_Γ_without_the_LO_shift_by_a_learned_potential_in_cm⁻¹": 125, "lowest_phonon_among_the_waves_that_double_the_cell_(negative_if_imaginary)_by_a_learned_potential_in_cm⁻¹": 60, "most_imaginary_phonon_(negative_or_0_if_there_is_none)_by_a_learned_potential_in_cm⁻¹": 0, "top_of_the_phonon_spectrum_by_a_learned_potential_in_cm⁻¹": 187, "mean_phonon_frequency_by_a_learned_potential_in_cm⁻¹": 107, "ratio_of_the_lowest_phonon_gap's_upper_edge_to_its_lower_(1_if_there_is_no_gap)_by_a_learned_potential": 1, "zero-point_energy_by_a_learned_potential_in_meV_per_atom": 19.8, "vibrational_entropy_at_298_K_by_a_learned_potential_in_J/(K·mol_of_atoms)": 43.1, "harmonic_heat_capacity_at_298_K_by_a_learned_potential_in_J/(K·mol_of_atoms)": 24.4}, "structure": {"cell": {"a": 6.234}, "sites": [["K", "4a", 0, 0, 0], ["Cl", "4b", 0.5, 0.5, 0.5]], "relaxed_in": "r²SCAN+rVV10", "starting_structure": "a measured one from the Crystallography Open Database"}, "notes_on_the_results": {"notes": ["Harmonic phonons in the learned potential PET-OMat, which learned PBE, from moving each atom in a supercell at least 22 Å across. The potential itself relaxed the crystal, to 32.56 Å³ per atom, and every value here is for that structure, which DFT didn't relax. The potential has no electric fields, so a polar insulator's LO–TO splitting is missing, and the top of its spectrum may be too low.", "Stability: no mode is imaginary at the wavevectors that were calculated, and the interpolation finds none between them, though it can miss a weak instability to a uniform strain.", "At Γ the optical modes are at 125 (×3) cm⁻¹. The whole spectrum's top is 187 cm⁻¹.", "On the zone's boundary, where a wave doubles the cell, the lowest mode at each point is 60 cm⁻¹ at X and 91 cm⁻¹ at L. The softest has 55% of its kinetic energy on K and 45% on Cl, and moves the atoms mostly across the wavevector.", "The spectrum has no gap wider than 6 cm⁻¹.", "The mean frequency is 107 cm⁻¹. By element it is 103 for K and 110 for Cl. At 298 K the root-mean-square displacement along one axis is 0.163 Å for K and 0.160 Å for Cl.", "The zero-point energy is 19.8 meV per atom, and the vibrational free energy, with it, is −54 meV per atom at 298 K, −219 at 600 K and −498 at 1000 K. At 298 K the entropy is 43.1 and the heat capacity at constant volume 24.4 J/(K·mol of atoms), which is 98% of 3R. These leave out anharmonicity, thermal expansion and any part of the electrons or spins.", "Along (ζ, 0, 0), ζ = 0: 0 (×3), 125 (×3); ζ = 1/4*: 29 (×2), 54, 128 (×2), 162; ζ = 1/2: 44 (×2), 100, 127 (×2), 159; ζ = 3/4*: 55 (×2), 120, 128 (×2), 131; ζ = 1: 60 (×2), 105, 130 (×2), 135.", "Along (ζ, ζ, 0), ζ = 0: as above; ζ = 1/4: 35, 50, 68, 118, 126, 184; ζ = 1/2: 69, 90, 101, 115, 130, 150; ζ = 3/4: 73, 95, 96, 120, 132, 134; ζ = 1: 60 (×2), 105, 130 (×2), 135.", "Along (ζ, ζ, ζ), ζ = 0: as above; ζ = 1/8*: 30 (×2), 42, 125 (×2), 164; ζ = 1/4*: 56 (×2), 77, 120 (×2), 186; ζ = 3/8*: 77 (×2), 110 (×2), 116, 165; ζ = 1/2: 91 (×2), 100 (×2), 143, 144."]}, "run_times": {"this_calculation": ["The learned potential PET-OMat, relaxation, and finite-displacement phonons in a supercell (256 atoms, 12 displacements): 22 s on 4 vCPUs (AMD EPYC).", "phonopy, phonon spectrum and thermal properties from given force constants (2 atoms): 1 s on 4 vCPUs (Intel Xeon).", "phonopy, phonon dispersion from given force constants (2 atoms): 2 s on 4 vCPUs (Intel Xeon).", "Together these used 1.7 vCPU-minutes."]}}